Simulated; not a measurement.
{"formula": "Ag2PdCr2O6", "space_group": "C2/m", "property": "orbital make-up of the electronic states", "method": {"name": "r²SCAN+U (U = 1 eV on Cr), with Löwdin's projections of the states", "program": "our DFT code", "known_error": "In our tests on eleven compounds of Cr to Ni, VASP's U, which acts on other orbitals than our DFT code's, gave the d states 1 to 9 points more of the valence edge, in one made the lowest empty state another band's, and moved the d states' centre up by up to 0.4 eV and the anion's p down by up to 0.6 in the five where those were compared, while another choice of orbitals often changes a share by 10 to 60% of itself."}, "notes": ["Our DFT code projects the states on free atoms' orbitals, made orthogonal by Löwdin's method, and our own script averages over energy, so counts and shares are approximate.", "A shell's centre is the mean energy of the middle 80% of its filled states, over all its element's atoms, and its marks are the means around their 10% and 90% points. Its count includes its share of the bonds, so a formally empty shell has one too.", "What a shell has below the lowest energy that is counted, as in the 2s bands of N, O and F, is left out, so its count can be short.", "Energies are from the valence-band top, and states are counted down to −12 eV. A shell may have gaps between its marks, so its centre is a mean and needn't be a level. Weight in a distant band can pull a mark far out, and the centre too.", "The U lowers the filled states of the shell that it acts on and raises the empty ones, so these figures depend on its size.", "The shares of the highest filled and the lowest empty state are means over any states that are degenerate with them. Those within 0.3 eV can differ, since a flatter band nearby can outweigh that state.", "The rest of the states lies in shells that aren't named, such as most elements' outer s, or in no orbital, as between the atoms. Most metals' empty p shells aren't projected on, so their neighbours' counts and shares take in part of that weight.", "The remaining notes are on the crystal's structure and ground state.", "In our tests on oxides, the gap in r²SCAN with a U missed measured ones by 0.5 eV on average, and was about as often too wide as too narrow.", "r²SCAN+U can choose the wrong magnetic order, or give one to a crystal that really has none."], "structure": {"cell": {"a": 5.185, "b": 8.944, "c": 6.387, "beta": 104.16}, "sites": [["Ag", "4g", 0, 0.1656, 0], ["Pd", "2c", 0, 0, 0.5], ["Cr", "4h", 0, 0.3384, 0.5], ["O", "4i", 0.3851, 0, 0.6625], ["O", "8j", 0.1191, 0.1685, 0.3366]], "relaxed_in": "r²SCAN+U (U = 1 eV on Cr)", "starting_structure": "a calculated one from the Alexandria database"}, "values": {"filled_shells": {"Ag 4d": {"electrons_per_atom": 9.7, "centre_eV": -2.97, "lower_mark_eV": -4.7, "upper_mark_eV": -1.6}, "Pd 4d": {"electrons_per_atom": 7.9, "centre_eV": -4.16, "lower_mark_eV": -6.7, "upper_mark_eV": -1.3}, "Cr 3d": {"electrons_per_atom": 4.1, "centre_eV": -2.24, "lower_mark_eV": -5.7, "upper_mark_eV": -0.4}, "O 2p": {"electrons_per_atom": 5.0, "centre_eV": -3.87, "lower_mark_eV": -6.4, "upper_mark_eV": -1.2}}, "shares_within_0.3_eV_of_the_valence_band_top_percent": {"Cr 3d": 32, "O 2p": 31, "Ag 4d": 26, "Pd 4d": 4, "the rest": 8}, "shares_within_0.3_eV_of_the_conduction_band_bottom_percent": {"Pd 4d": 39, "O 2p": 37, "Cr 3d": 5, "Ag 4d": 2, "the rest": 16}, "shares_of_the_highest_filled_state_percent": {"O 2p": 33, "Ag 4d": 29, "Cr 3d": 26, "Pd 4d": 6, "the rest": 6}, "shares_of_the_lowest_empty_state_percent": {"Pd 4d": 39, "O 2p": 30, "Cr 3d": 8, "Ag 4d": 2, "the rest": 21}}, "ground_state": {"method": "r²SCAN+U", "program": "our DFT code", "energy_above_hull_meV_per_atom": 43, "magnetic_order": "antiferromagnetic"}, "run_times": {"this_property": ["Our DFT code, r²SCAN+U single point with density of states (11 atoms, 144 k-points, 1,521-point k-mesh for the density of states, spin-polarised): 77 s on 16 vCPUs (AMD EPYC)."]}}